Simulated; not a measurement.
{"formula": "V3PdAg", "space_group": "I4mm", "property": "plasma frequency and Fermi velocity", "method": {"name": "r²SCAN", "program": "The DFT code and BoltzTraP2 26.3.1", "known_error": "In our tests on 28 metals, its plasma frequencies missed the measured ones by 13% in the median and were mostly too high, most of all in the magnets Fe and FeSn, at 1.7 and 2.6 times the measured."}, "notes": ["BoltzTraP2 interpolated the bands from 4416 irreducible k-points. The sums over the Fermi surface are at 300 K, without spin–orbit coupling, averaged over magnetic domains. The plasma frequency is Drude's, unscreened. All electrons are taken to have one mean free path λ, which isn't calculated. Correlations that make electrons heavier are left out.", "These are the figures of the magnetic order that is given, and can change much with that order.", "The remaining notes are on the crystal's structure and ground state.", "r²SCAN can give a metal moments that are too large, or that the real one lacks, and can choose the wrong order.", "r²SCAN's large moments on V made several metals' volumes over 5% too large in our tests."], "values": {"plasma_frequency_eV": 2.98, "rms_fermi_velocity_1e5_m_per_s": 2.48, "resistivity_times_mean_free_path_1e-16_ohm_m2": 14.8, "lowest_plasma_frequency_eV": 2.1, "highest_plasma_frequency_eV": 3.33, "resistivity_times_mean_free_path_along_best_axis_1e-16_ohm_m2": 12.0, "resistivity_times_mean_free_path_along_worst_axis_1e-16_ohm_m2": 28.4}, "structure": {"cell": {"a": 3.023, "c": 16.025}, "sites": [["V", "2a", 0, 0, 0], ["V", "2a", 0, 0, 0.1761], ["V", "2a", 0, 0, 0.5865], ["Pd", "2a", 0, 0, 0.7719], ["Ag", "2a", 0, 0, 0.3883]], "relaxed_in": "r²SCAN", "starting_structure": "a calculated one from the Open Quantum Materials Database"}, "ground_state": {"method": "r²SCAN", "program": "dft", "energy_above_hull_meV_per_atom": 72, "magnetic_order": "antiferromagnetic"}, "notes_on_the_results": {"notes": ["The plasma frequency is 3.33 eV in the ab plane and 2.10 along c, with a root mean square of 2.98. On their own k-mesh, these sums have 0.81 states per eV and atom at the Fermi level.", "The resistivity times λ is 12.0 × 10⁻¹⁶ Ω m² in the ab plane and 28.4 along c, with a harmonic mean of 14.8."]}, "run_times": {"this_property": ["r²SCAN single point with band energies, 18 runs (10 atoms, 576 k-points, spin-polarised): from 37 s (bands at 320 k-points) to 2.3 min (bands at 552 k-points) on 16 vCPUs, summing to 20 min.", "BoltzTraP2, band interpolation and Boltzmann transport, 4 runs (10 atoms, 14 bands): from 5 s (102 irreducible k-points) to 17 s (1,625 irreducible k-points) on 4 vCPUs (AMD EPYC), summing to 35 s.", "BoltzTraP2, band interpolation and Boltzmann transport (10 atoms, 14 bands, 4,416 irreducible k-points): 63 s on 32 vCPUs (Intel Xeon).", "Together these used 5.9 vCPU-hours."]}}